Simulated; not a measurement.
{"formula": "CsK4AuBi2", "space_group": "P6_3/mmc", "property": "relaxed structure and formation energy", "method": {"name": "r²SCAN+rVV10", "program": "our DFT code"}, "notes": ["A learned potential took the relaxation's first steps, and DFT finished it. No distortion of lower symmetry was looked for, except any that an order of spins or orbitals brings, so the crystal may be unstable against one.", "The values with spin–orbit coupling rest on a further run, with no atom moved. All the others leave it out. In our tests on six compounds, our DFT code and VASP differed by 0.01 eV per atom on average in the coupling's effect on the formation energy.", "The hull is built from a list of measured and predicted phases of these elements, in the same method. Most of those were relaxed by a learned potential and then loosely by DFT, which in a few left the potential's cell as it was.", "In our tests the cohesive energies of 22 transition metals missed by 0.4 eV per atom on average, and a compound carries its elements' errors in proportion.", "Without spin–orbit coupling, which lowers free atoms of Tl, Pb, Bi and Po, the cohesive energy is too high.", "A label such as K1 counts that element's sites, in the structure's order.", "The formation energy is relative to bcc Cs, bcc K, fcc Au and rhombohedral Bi.", "Our list of phases has no other structure of this formula, so none was compared.", "Its two gaps alone don't show whether spin–orbit coupling has inverted the bands.", "Without spin–orbit coupling, the gap in r²SCAN+rVV10 of a compound of Pb, Bi or Po can be far wider than the real one, as it is in PbTe and Bi₂Te₃.", "With spin–orbit coupling a gap in r²SCAN+rVV10 is usually too narrow, unless the bands are inverted, so it needn't be nearer the real one than the gap without."], "caution": "Some of these results are doubtful; see the notes after them.", "values": {"formation_energy_eV_per_atom": -0.516, "energy_above_hull_meV_per_atom": 23, "cohesive_energy_eV_per_atom": 2.19, "band_gap_eV": 0.56, "gap_is_direct": true, "least_direct_gap_eV": 0.56, "density_g_per_cm3": 4.48, "volume_Å3_per_atom": 41.93, "magnetic_order": "none", "formation_energy_with_spin_orbit_eV_per_atom": -0.502, "band_gap_with_spin_orbit_eV": 0.15, "least_direct_gap_with_spin_orbit_eV": 0.15, "dimensions_of_bonding": 3, "is_polar": false, "nearest_neighbours_Å": {"Au–Bi": 2.74, "K–Bi": 3.51, "Cs–Au": 3.52}, "neighbours": {"Cs": "3 Au at 3.52 Å and 8 K (6 at 4.12 and 2 at 4.16 Å)", "K1": "3 Bi at 3.57 Å, 4 K (3 at 4.06 and 1 at 4.28 Å), 3 Cs at 4.12 Å and 3 Au at 4.12 Å", "K2": "4 Bi (1 at 3.51 and 3 at 3.80 Å), 6 K (3 at 4.06 and 3 at 4.10 Å) and 1 Cs at 4.16 Å", "Au": "2 Bi at 2.74 Å (180° apart), 3 Cs at 3.52 Å and 6 K at 4.12 Å", "Bi": "1 Au at 2.74 Å and 7 K (1 at 3.51, 3 at 3.57 and 3 at 3.80 Å)"}, "lowest_mixture_of_other_formulas": [{"formula": "K5AuBi2", "space_group": "C2/c", "share_of_atoms": 0.667, "formation_energy_eV_per_atom": -0.524, "structure_is_by_analogy": true}, {"formula": "Cs3K2AuBi2", "space_group": "R-3m", "share_of_atoms": 0.333, "formation_energy_eV_per_atom": -0.569, "structure_is_by_analogy": true}], "energy_above_that_mixture_meV_per_atom": 23}, "structure": {"cell": {"a": 6.1, "c": 20.822}, "sites": [["Cs", "2c", "1/3", "2/3", 0.25], ["K", "4e", 0, 0, 0.1471], ["K", "4f", "1/3", "2/3", 0.0502], ["Au", "2d", "1/3", "2/3", 0.75], ["Bi", "4f", "1/3", "2/3", 0.6182]], "relaxed_in": "r²SCAN+rVV10", "before_relaxation": {"source": "a calculated one, made by putting other elements into a structure from the Materials Project or the Crystallography Open Database and relaxing it with the learned potential PET-OMat", "space_group": "P6_3/mmc", "cell": {"a": 6.247, "c": 21.229}, "sites": [["Cs", "2c", "1/3", "2/3", 0.25], ["K", "4e", 0, 0, 0.1416], ["K", "4f", "1/3", "2/3", 0.0498], ["Au", "2d", "1/3", "2/3", 0.75], ["Bi", "4f", "1/3", "2/3", 0.6189]]}}, "notes_on_the_results": {"notes": ["With a gap as narrow as this crystal's, r²SCAN+rVV10 can put the wrong valley lowest, as it does in Ge.", "No moments survive from a start with parallel spins.", "The band gap is direct, at Γ. The valence bands are as high at M, to within 0.01 eV."], "on_the_method": {"known_error": "On compounds with a large volume per atom in our tests, it missed measured formation enthalpies by 0.06 eV per atom and volumes by 1.7% on average. Its competing phases and elements may have used any of our builds. Put on one zero, their energies agreed within 0.13 meV per atom in nine of ten, but about one magnetic run in fifty ended in another state."}}, "run_times": {"relaxation_and_ground_state": ["The learned potential PET-MAD, first guess at the structure, which DFT may not use (16 atoms): 7 s on 4 vCPUs (AMD EPYC).", "Our DFT code, r²SCAN+rVV10 single point, 3 runs (16 atoms): from 20 s (32 k-points) to 32 s (32 k-points, spin-polarised) on 4 vCPUs (Intel Xeon), summing to 81 s.", "Our DFT code, r²SCAN+rVV10 relaxation, 2 runs (16 atoms): 7 s (72 k-points, 2 steps) and 10 s (50 k-points, 5 steps) on 16 vCPUs (Intel Xeon).", "Our DFT code, r²SCAN+rVV10 single point with band energies, 2 runs (16 atoms, 50 k-points): 11 s (bands at 19 k-points) and 27 s (bands at 44 k-points) on 16 vCPUs (Intel Xeon).", "Our DFT code, r²SCAN+rVV10+SOC single point with band energies, 2 runs (16 atoms, 32 k-points): 9 s (bands at 8 k-points) and 19 s (with a search for the band edges over many further k-points) on 16 vCPUs.", "Together these used 28 vCPU-minutes."]}}